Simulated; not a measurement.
{"formula": "TaN", "space_group": "P-6m2", "property": "dilute substitutional solute", "of": {"solute": "Al"}, "method": {"name": "r²SCAN supercell, relaxed in a fixed cell and corrected for its strain", "program": "dft", "known_error": "In pure non-magnetic metals, plain r²SCAN missed 22 measured heats of solution by 0.13 eV on average and up to 0.5, 32 changes of volume by 0.6 Å³ and up to 3.8, with transition metals' the worst, and 18 bindings with a vacancy by 0.07 eV and up to 0.2, and all three heats at saturation were 0.3 to 0.7 eV too high; no compound was checked."}, "notes": ["One atom of Al took the place of one of Ta or N in a supercell of 64 atoms that repeats every 9.7 Å, and the atoms were relaxed in the fixed cell. Each of two unlike sites was calculated.", "No site between the atoms was calculated. Each relaxation kept its starting symmetry, so a lower form with less would have been missed. Zero-point motion and the entropy of vibrations are left out.", "The values leave out spin–orbit coupling.", "The remaining notes are on the crystal's structure and ground state.", "A real form can lie above another if it is made at high pressure or temperature. DFT can also misrank two forms, as r²SCAN puts rutile above anatase, and hcp Co above bcc."], "structure": {"cell": {"a": 2.936, "c": 2.885}, "sites": [["Ta", "1a", 0, 0, 0], ["N", "1d", "1/3", "2/3", 0.5]], "relaxed_in": "r²SCAN", "starting_structure": "a measured one from the Crystallography Open Database"}, "values": {"replaces": "Ta", "heat_of_solution_from_its_element_eV": 1.26, "chemical_potential_of_the_replaced_atom_for_that_heat_from_its_element_eV": -1.59, "heat_of_solution_at_saturation_eV": 3.43, "change_of_volume_Å3_per_solute_atom": -2.1}, "ground_state": {"method": "r²SCAN", "program": "dft", "energy_above_hull_meV_per_atom": 22, "magnetic_order": "none"}, "notes_on_the_results": {"notes": ["Its heat of solution on Ta is 1.26 eV, counted from fcc Al (space group Fm-3m). That is for the growth of the host that favours the solute most, with a chemical potential, counted from the element at 0 K, of −1.59 eV for Ta, in equilibrium with solid Ta₃N₅ from the Materials Project. It would be 7.63 eV on N, in the growth that favours each. So those differences aren't site preferences. In a growth in which the host is poorest in Ta, the Al prefers the site of Ta to that of N by 7.53 eV. In a growth in which the host is poorest in N, the Al prefers the site of Ta to that of N by 5.22 eV. At saturation the heat on Ta is 3.43 eV, with chemical potentials, counted from the elements at 0 K, of −1.02 eV for Al and −0.43 eV for Ta, in equilibrium with solid AlN from the Materials Project. The higher that is, the less dissolves.", "Relaxing moves the nearest atoms: 6 N by 0.01 Å outwards on average. By the cell's stress and the host's bulk modulus, each atom of Al would shrink the crystal by 2.1 Å³, or 19% of a mean atom's volume. No moment was put on the solute.", "The remaining notes are on the crystal's structure and ground state.", "The crystal lies 22 meV per atom above another structure of this formula, a measured one (COD 2106407) in space group P-62m."]}, "run_times": {"this_property": ["Choice of a supercell: 3 s on 16 vCPUs (Intel Xeon).", "r²SCAN single point, 3 runs (2 atoms, 6,912 k-points): 11 to 13 s each on 4 vCPUs (Intel Xeon), summing to 36 s.", "r²SCAN single point, 4 runs (64 atoms): from 82 s (3×3×3 k-mesh, spin-polarised) to 2.4 min (6×6×6 k-mesh) on 16 vCPUs (AMD EPYC), summing to 7.4 min.", "r²SCAN relaxation in a fixed cell, 4 runs (64 atoms, 3×3×3 k-mesh): from 40 s (4 steps) to 1.7 min (5 steps) on 16 vCPUs, summing to 4.2 min.", "Together these used 3.2 vCPU-hours.", "Its runs, timed or not, include those on the perfect crystal, but not any shared ones behind its elements' energies and its competing phases."]}}